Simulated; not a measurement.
{"formula": "Sc3Te", "space_group": "P4/mmm", "property": "magnetic ground state among collinear orders", "method": {"name": "r²SCAN", "program": "dft", "known_error": "On metals with no moment on V to Ni or in an f shell in our tests, it told rightly whether a magnet has a net moment or is an antiferromagnet in 4 of 7, gave moments to 7 of 18 that have no magnetic order, and made weak magnets' moments several times too large. Its competing phases and elements may have used any of our builds. Put on one zero, their energies agreed within 0.13 meV per atom in nine of ten, but about one magnetic run in fifty ended in another state."}, "notes": ["The moments are spins alone, and a site's is that within a sphere whose radius is about 0.4 of its atom's shortest bond.", "A label such as Sc1 counts that element's sites, in the structure's order.", "The polarisation is averaged over about 0.1 eV, and is negative since it favours the spin of the negative moments.", "The values leave out spin–orbit coupling."], "caution": "Some of these results are doubtful; see the notes after them.", "structure": {"cell": {"a": 3.794, "c": 6.499}, "sites": [["Sc", "1a", 0, 0, 0], ["Sc", "2h", 0.5, 0.5, 0.2559], ["Te", "1b", 0, 0, 0.5]], "relaxed_in": "r²SCAN", "starting_structure": "a calculated one from the Alexandria database"}, "values": {"magnetic_order": "ferrimagnetic", "kind_of_order_is_decided_in_this_method": false, "net_moment_μB_per_formula_unit": 0.03, "magnetisation_T": 0.004, "site_moments_μB": {"Sc1": -0.12, "Sc2": 0.07}, "spin_polarisation_at_fermi_level_percent": -19, "list_of_orders": [{"order": "parallel spins", "energy_meV_per_magnetic_atom": 0}, {"order": "no moments", "energy_meV_per_magnetic_atom": 1.4}]}, "ground_state": {"method": "r²SCAN", "program": "dft", "energy_above_hull_meV_per_atom": 113}, "notes_on_the_results": {"notes": ["By their coarse meshes of k-points, the list's energies can be several meV off.", "Another structure of this formula, one from Alexandria in space group Cmcm, lies 93 meV per atom below the crystal.", "The magnetic order is undecided, since the lowest states are too close to rank with confidence. The values are for one of them. Spins are opposed in all of the Sc1–Sc2 pairs at 3.16 Å and in none of the Sc2–Sc2 pairs at 3.17 Å. The pairs that Te bridges at over 140° are Sc–Te–Sc at 6.23 Å (180°) and 6.50 Å (180°), all parallel. DFT often gives a metal weak moments that the real one lacks, so this one's may not be real.", "This is the lowest state found from eight collinear starts. The list's distances and energies, per Sc, are from rougher runs with fewer k-points, on the structure relaxed from parallel spins. With the two compared states relaxed and with the full k-points, the best other state whose large spins aren't parallel lies 1.1 meV per Sc higher."]}}